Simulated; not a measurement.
{"film": "amorphous In–Ga–Zn oxide (In:Ga:Zn = 1:4:1)", "defect": "one added H", "method": "Plane-wave PAW DFT in VASP 6.6.1, with the potentials In_d, Ga_d_GW, Zn, O and H, at 450 eV, in a periodic amorphous cell of about 72 metal atoms, made self-consistent at the one k-point (¼, ¼, ¼). Each run begins with a rough one in PBEsol, which in a charged cell gives a BRMIX warning, as it starts from neutral atoms. Every run is a single point at a structure that r²SCAN relaxed in our DFT code, in a cell that a learned potential had quenched. A defect's structure is a minimum from a search about one site. It needn't be the lowest there, nor its charge the stable one. The cell has one defect for about 100 O, and a uniform background cancels any charge. Its O are matched to the perfect film's by the least movement, which also names any vacant site, and a distance from the defect is from the nearest of that site and its H. r²SCAN and LAK are meta-GGAs, and HSE06 is a screened hybrid. A shift is a core electron's binding energy, as XPS sees it, less its element's mean in the perfect cell. An initial-state shift has no hole, and is that of the depth of r²SCAN's 1s level, for the metals too. A shift with the hole comes from the cost in total energy of taking an electron from one atom's O 1s, In 3d, Ga 2p or Zn 2p shell and out of the cell, while the valence electrons relax, without spin, and the atoms and the other core electrons are held. That cost less the 1s level's depth is set against its mean over eight O, or two atoms of that metal, drawn at random from the perfect cell, and the difference is added to the initial-state shift. A defect's cell is aligned with the perfect one on the levels of the half of the atoms that lie furthest from the defect. The atoms described are any hydroxyl's O, the nearest metal to any H on metal and, where electrons are trapped, the nearby metal or pair of metals whose spheres gain most s electrons in r²SCAN. Beside an H, those must also match the metals that hold the electrons in our DFT code. If that leaves no O or no metal, the most changed one is added, which is that within 4 Å whose 1s level the defect moves most, up or down. In, Ga and Zn count as bonded to O within 2.65, 2.35 and 2.5 Å, and to H within 2.45, 2.2 and 2.25, and H to O within 1.3.", "film's_making": "The film is modelled by 8 cubic, periodic and stoichiometric cells of 174 atoms, with no surface and no hydrogen of their own. A learned potential cooled each from a melt, at 10 K/ps from 1,900 to 700 K, at no pressure. r²SCAN relaxed the cells to zero pressure, though a cube keeps a shear stress of about 1 GPa, and aged them: it put a vacancy (neutral, and +2) or a proton at each O, or a hydride beside each metal atom, relaxed, undid that and relaxed again, and kept any form that was over 0.04 eV lower with no O–O or metal–metal bond. A wider search can still find lower ones. A sputtered or ALD film isn't made so, and its structure may differ.", "known_errors": "An initial-state shift can have the wrong sign beside a defect: in our first 450 or so defects, r²SCAN's hole added 0.4 to 1.0 eV at a hydroxyl, and took 0.3 to 1.0 eV from a metal with trapped electrons, 0.2 ± 0.1 from a hydride's metal and 0.1 ± 0.2 from an O beside a vacancy. Beside a charged defect that was alone, with no free carriers, the shifts would be roughly 0.2 eV higher for each positive charge and lower for each negative one, which can be 100% of them, and that isn't added. The few drawn atoms leave the zero of the shifts with a hole unsure by about 0.04 eV, or 8% of a shift of 0.5 eV. In five defects' cells, a cutoff of 600 eV or four k-points moved r²SCAN's shifts by at most 0.01 eV, or 2% of their mean size. Between gases, such shifts were within about 5% of those of PySCF with all electrons, though each metal had only two or three gases. No larger cell was tried, and no second code has repeated a film.", "lab_check": "Against hydroxyls' measured O 1s shifts in eight crystalline hydroxides and oxyhydroxides, r²SCAN's were 14% (0.16 eV) off on average, mostly too small, which passes our bar of 25%. LAK's and HSE06's were 12% off. In amorphous InGaZnO₄, ZnGa₂O₄ and ZnAl₂O₄, seven separations of O 1s from a metal's line, less the same in that metal's own oxide, were 92% (0.23 eV) off in r²SCAN, which misses that bar, though the sources themselves scatter by 0.1 to 0.3 eV. The shifts of metal–metal bonds in GaSe and InSe had the right sign and were 33% too small, but are too few for a test. No shift at a vacancy or a hydride was checked.", "series": "XPS shifts: added H atoms in amorphous In–Ga–Zn oxide (In:Ga:Zn = 1:4:1)", "cell": {"name": "cell 7, site 161", "atoms_with_no_defect": "In12 Ga48 Zn12 O102", "side_Å": 12.89, "film's_density_g/cm³": 5.53}, "charge": "+1", "hydrogen_is": "a hydroxyl", "atoms_within_4_Å_of_the_defect_or_described_below,_by_their_numbers_in_this_cell,_xyz_in_Å": "H 174: 0.00 0.00 0.00; O 124: 0.93 -0.39 -0.02; O 113: -1.52 0.10 0.42; Ga 57: 0.18 -1.50 1.79; Zn 66: 1.97 0.80 1.12; Zn 62: 1.50 -0.48 -1.83; O 143: 0.71 0.10 2.45; Ga 33: -2.36 -1.32 -0.35; O 136: -0.47 -2.65 0.50; O 141: 0.38 0.91 -2.69; O 122: 0.29 2.86 -0.29; Ga 28: -2.54 1.61 0.26; Ga 16: -0.44 2.42 -1.90; O 102: -1.64 -2.25 -1.76; O 167: -2.27 2.07 -1.57; O 161: 0.81 -2.12 -2.61; Zn 71: -0.80 -1.13 -3.27; Ga 35: 0.03 -3.41 -1.27; O 118: 1.83 -2.45 2.22; O 149: 3.69 -0.25 0.79; O 79: 2.55 2.56 1.26; O 117: -2.17 2.95 1.42; O 101: 3.27 0.11 -2.24; O 78: -3.64 -0.44 -1.57", "atoms": [{"line": "O 1s of atom 124", "is": "a hydroxyl's O", "neighbours_(and_how_many_O_each_metal_has)": "Zn at 1.90 Å (4 O), Zn at 1.95 Å (4 O), Ga at 2.26 Å (5 O); H at 1.005 Å", "from_the_defect_Å": 1.01, "in_the_perfect_film": "Zn at 1.88 Å (4 O), Ga at 1.89 Å (5 O), Zn at 1.99 Å (4 O), Ga at 2.15 Å (5 O)", "moved_from_there_Å": 0.85, "initial-state_shift_in_r²SCAN_eV": 0.21, "of_which_the_change_from_the_perfect_film_eV": 0.45, "shift_with_the_hole_eV": {"r²SCAN": 0.72, "LAK": 0.78, "HSE06": 0.69}}, {"line": "Ga 2p of atom 57", "is": "the most changed metal within 4 Å", "neighbours": "O at 1.82, 1.84, 1.96, 2.07 and 2.26 Å; nearest metal Zn at 2.97 Å", "from_the_defect_Å": 2.34, "in_the_perfect_film": "O at 1.83, 1.87, 1.89, 2.06 and 2.18 Å; nearest metal Zn at 2.79 Å", "moved_from_there_Å": 0.6, "initial-state_shift_in_r²SCAN_eV": 0.41, "of_which_the_change_from_the_perfect_film_eV": 0.37, "shift_with_the_hole_eV": {"r²SCAN": 0.36, "LAK": 0.4, "HSE06": 0.37}}], "other_atoms_within_4_Å": {"columns": "the atom (and its neighbours), its distance from the defect in Å, its initial-state shift in r²SCAN, and the change in that from the perfect film, in eV", "rows": ["O 113 (Ga2, was Ga3) 1.58 -0.29 -0.30", "Zn 66 (4 O) 2.40 0.03 -0.20", "Zn 62 (4 O) 2.41 0.03 0.05", "O 143 (InGaZn) 2.55 -0.34 0.10", "Ga 33 (4 O, was 5 O) 2.73 -0.04 0.09", "O 136 (Ga2Zn, was Ga3Zn) 2.74 0.18 -0.16", "O 141 (Ga2Zn2) 2.87 0.30 -0.13", "O 122 (InGa2) 2.89 -0.26 -0.05", "Ga 28 (4 O) 3.02 0.12 -0.21", "Ga 16 (4 O) 3.11 0.24 0.00", "O 102 (Ga3Zn) 3.29 0.51 0.11", "O 167 (Ga3) 3.45 0.55 0.03", "O 161 (InGaZn2) 3.46 -0.02 -0.02", "Zn 71 (5 O) 3.55 0.30 0.01", "Ga 35 (6 O) 3.63 0.26 -0.08", "O 118 (Ga3) 3.78 0.85 0.52", "O 149 (Ga2Zn2) 3.78 0.37 0.30", "O 79 (Ga2Zn) 3.83 0.04 0.03", "O 117 (InGa2) 3.93 -0.14 -0.03", "O 101 (Ga2Zn) 3.97 0.24 0.14", "O 78 (InGa2) 3.99 -0.23 0.13"]}, "initial-state_shifts_in_r²SCAN_of_the_cell's_101_O_other_than_a_hydroxyl's": {"mean_change_from_the_perfect_film_of_the_14_within_4_Å_eV": 0.05, "greatest_eV": {"here": 1.2, "at_the_same_sites_in_the_perfect_film": 1.22}, "number_over_+0.8_eV": {"here": 3, "at_the_same_sites_in_the_perfect_film": 3}}, "rough_addition_to_the_shifts_beside_the_defect_if_it_were_alone,_with_no_background_or_free_carriers,_as_a_point_charge_in_the_film's_calculated_static_permittivity_eV": 0.22, "mean_seconds_for_one_hole_on_16_vCPUs,_with_the_last_two_starting_from_r²SCAN's_orbitals": {"the start in PBEsol": 263, "r²SCAN": 446, "LAK": 416, "HSE06": 2472}, "run_times": ["r²SCAN ground state, with core levels and field gradients, in VASP, 2 runs (174 to 175 atoms): 881 to 944 s each on 16 vCPUs (AMD EPYC).", "single points with a core hole in r²SCAN, then LAK, then HSE06, in VASP, 2 runs (175 atoms): 3,303 to 3,893 s each on 16 vCPUs (AMD EPYC, Intel Xeon).", "LAK ground state, with core levels and field gradients, in VASP (175 atoms): 716 s on 16 vCPUs (Intel Xeon).", "HSE06 ground state, with core levels and field gradients, in VASP (175 atoms): 3,250 s on 16 vCPUs (Intel Xeon)."]}